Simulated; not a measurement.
{"formula": "K5NpF9", "space_group": "Cmc2_1", "property": "Mössbauer parameters", "of": {"nucleus": "237Np"}, "method": {"name": "r²SCAN", "program": "dft", "known_error": "In our tests its isomer shifts missed 6 measured ones by 6 mm/s on average, of a range of 92."}, "notes": ["The parameters are for atoms at rest. They are calculated with harder PAW data than usual. Velocities are for the γ ray of 59.54 keV. They are calculated without the U, on the structure and in the magnetic order that r²SCAN+U gave. The coupling is eQVzz, for the ground level's tabulated quadrupole moment Q of +3886 mb (Stone, IAEA, INDC(NDS)-0833, 2021).", "The isomer shift is against NpAl₂, from the density at the nucleus by a straight line that is fitted to the measured shifts of 6 sites. So few sites, of which only one is in a metal, make the known error itself unsure. The one of Np(VI) was missed by 16 mm/s when it was left out of the fit. We haven't compared this nucleus's calculated couplings with measured ones.", "Spin–orbit coupling is left out, which can move the gradients at and beside Np. In our tests it moved some heavy elements' by next to nothing, and Bi's in Bi₂Se₃ by over half.", "The gradients are those of the magnetic state, whose order, uneven filling of the orbitals or slight distortion can give a site a gradient or an asymmetry that the structure's symmetry forbids.", "The remaining notes are on the crystal's structure and ground state.", "The ground state's moments on neptunium are the spins alone, without the orbital moments that spin–orbit coupling brings. The real moments on neptunium, and their order, may be quite different, or they may vanish.", "With spin–orbit coupling a gap in r²SCAN+U is usually too narrow, so it needn't be nearer the real one than the gap without.", "r²SCAN+U can choose the wrong magnetic order, or give one to a crystal that really has none."], "caution": "The crystal's structure or ground state is in some doubt; see the notes after the results.", "structure": {"cell": {"a": 7.831, "b": 12.66, "c": 10.398}, "sites": [["K", "4a", 0, 0.0796, 0], ["K", "8b", 0.2404, 0.1418, 0.3422], ["K", "8b", 0.2509, 0.3973, 0.1906], ["Np", "4a", 0, 0.3404, 0.541], ["F", "4a", 0, 0.0207, 0.2511], ["F", "4a", 0, 0.1528, 0.5143], ["F", "4a", 0, 0.2514, 0.7436], ["F", "4a", 0, 0.303, 0.331], ["F", "4a", 0, 0.4562, 0.7029], ["F", "8b", 0.18, 0.4678, 0.4708], ["F", "8b", 0.2296, 0.2208, 0.0662]], "relaxed_in": "r²SCAN+U (U = 1 eV on Np)", "starting_structure": "a guess, made by putting other elements into another crystal's structure, and relaxing or resizing it with learned potentials"}, "values": {"sites": {"Np": {"isomer_shift_mm_per_s": -6, "quadrupole_coupling_mm_per_s": null}}}, "ground_state": {"method": "r²SCAN+U", "program": "dft", "energy_above_hull_meV_per_atom": 0, "magnetic_order": "ferromagnetic", "kind_of_order_is_decided_in_this_method": false}, "notes_on_the_results": {"notes": ["At Np the calculation gives a quadrupole coupling eQVzz of −22.76 mm/s, from Vzz = −11.6 at 60° to its shortest bond (to F) and η = 0.83, with Vzz in 10²¹ V/m².", "No quadrupole coupling is given as a value, since the f shell may be partly filled, and this calculation can't be relied on for which of its orbitals are filled.", "No hyperfine field is given, since at Np it usually comes mostly from the 5f electrons' orbital moment, which needs spin–orbit coupling.", "The remaining notes are on the crystal's structure and ground state.", "The magnetic order is undecided, since the lowest states are too close to rank with confidence.", "The electrons with a U may settle in several states, and this is the lowest that a search found in this cell."]}, "run_times": {"this_property": ["r²SCAN single point, 2 runs (30 atoms, spin-polarised): 59 s (3×3×3 k-mesh) and 82 s (96 k-points) on 16 vCPUs (Intel Xeon).", "r²SCAN single point with electric field gradients (30 atoms, 96 k-points, spin-polarised, 800 eV cutoff): 4.3 min on 16 vCPUs (Intel Xeon).", "Together these used 1.8 vCPU-hours."]}}